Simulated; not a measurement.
{"subject": "A step of wet etching: the Si–Si bond of Si(SiH₃)(PH₂)(OH)–SiH₃, attacked in water by F⁻, with 3 further water molecules", "context": "The cluster is a free molecule that stands for one site of silicon with phosphorus, with no lattice to hold it. The etchant is met in ammonium fluoride and buffered HF. Clusters and etchants are crossed systematically, so this needn't be a workable etch, and one step's rate isn't a film's etch rate.", "cluster_smiles": "O[Si:1]([SiH3])(P)[SiH3:2]", "etchant_smiles": "[F-:3]", "numbered_atoms": "1 is the centre, 2 leaves it, and 3 or an atom like it attacks. Protons on N, O, S and halogens are free to move, so the names are of the starting forms.", "total_charge": -1, "method": {"search": "A learned potential (OrbMol-v2), with a correction for the solvent that we fitted to DFT, searched at random for the complexes, intermediates and saddles, with protons passing directly or by way of the other molecules. It kept only paths on which the named etchant breaks the named bond, though a water may bind the centre too, and which leave the cluster's other bonds whole. So an attack by another of the molecules, on another bond or on a capping group may be faster. Most of that search ran on a quicker network that we taught to copy the potential, which then refined the lowest. All structures are closed shells, so no path by way of radicals, or of the solid's own electrons and holes, was searched.", "structures_and_vibrations": "B3LYP-D4 in PySCF, in a C-PCM continuum of water with SMD's radii (but at least 2 Å for metals), then converged the lowest candidates, followed each saddle downhill to both its ends by relaxations in short steps, and gave the vibrations, by differences of its forces. Its basis is def2-SVP on H to F, and def2-TZVP on heavier atoms without the main groups' f functions, with diffuse functions on N, chalcogens and halogens. Every structure, vibration and energy here is from DFT or beyond. ", "energies": "Final energies are single points by PySCF, in the def2-TZVPD basis with density fitting, in SMD's continuum of water at 25 °C, with SMD18's radii for Br and I and at least 2 Å for each metal. Elements past Kr have def2's scalar-relativistic core potentials, and there is no other relativity, no spin–orbit coupling and no counterpoise correction. The second continuum is C-PCM, with 1.2 times the van der Waals radii (1.32 Å for H, and at least 2.4 Å for metals) and no surface tensions. The values in a vacuum are on the same structures. There most ions with two or more negative charges don't bind their last electrons, which only the basis holds in. CCSD(T) is a composite estimate of its basis limit in a vacuum, with ωB97M-V's solvation energy added: Hartree–Fock in quadruple zeta, MP2's correlation extrapolated from triple and quadruple zeta (both by PySCF), and Psi4's DLPNO-CCSD(T) less its local MP2 in triple zeta, with its normal cut-offs, but for a tight one on pairs and looser ones on triples. The bases are jun-cc-pV(n+d)Z for H, B to F and Al to Cl, cc-pwCVnZ for the d block, and aug-cc-pwCVnZ less its highest diffuse shell for the heavier p block, with core potentials from Cu on. The d block's outer cores and the heavier p block's d shells are correlated, and other cores are frozen. On 14 small reactions of ours, the local approximation was 0.014 eV (0.6% of their mean size) from canonical CCSD(T) on average, and at most 0.04 eV (3%), and bound every complex a little too weakly.", "charges_and_bond_orders": "Charges, Wiberg's bond orders (both in intrinsic atomic orbitals) and frontier levels are ωB97M-V's in SMD. Atoms are numbered by their lines in that point's own structure, and angles are in degrees.", "free_energies": "A free energy adds to each method's energy the zero-point and thermal terms of a rigid rotor and harmonic oscillator, with Grimme's free-rotor entropy for soft modes, at 1 mol/L. Each state is the lowest arrangement that was found for it, with no symmetry number or entropy of conformers, so values are for one bond. Changes of conformer and of hydrogen bonds, the moves of protons away from an intermediate's centre or within the reactants' and products' complexes, and a metal's uptake of water are all taken to be fast.", "barriers_and_rates": "The barrier is the largest rise in free energy along the path, from the separate reactants, their complex, or any intermediate that is reached before that rise's top. B3LYP-D4, with estimated thermal terms, judges which minima off the path are so reached. But where such a minimum seemed deep enough to raise the barrier, and its way in lay within about 30 kJ/mol of that top, ωB97M-V at 25 °C settles it for all methods. Every method's barrier is along the path that is lowest by ωB97M-V, which needn't be its own lowest. Rates are Eyring's, with no tunnelling or recrossing. The continuum is that of pure water at 25 °C at every temperature, which is a rough stand-in for a hot or concentrated bath, and its own entropy is counted in the energy. Bringing molecules together costs a gas's entropy here, so a barrier from the separate reactants probably grows too fast with temperature, by roughly 15 kJ/mol in 100 K, and these rates give no reliable activation energy."}, "known_errors": "These calculations missed their check against measurements, in every method. On 31 measured rates of molecules in water, ωB97M-V's barriers are 13 kJ/mol (17%) off on average, which is over a hundredfold in rate. It orders 49 of 53 clearly different pairs of molecules' rates rightly, but its differences are about as far off as the measured ones are large. Against 19 etch rates of Si, Ge and their compounds, each taken as one site's barrier, it's 27 kJ/mol (30%) off, and orders only 16 of 21 clear pairs rightly, so it doesn't predict selectivities. Its 22 activation energies are 30 kJ/mol (51%) too low on average. No molecule tested an oxidation, fluoride's attack on Si, or any bond of Si or Ge but Si–O, and nothing tested HfO₂, ZrO₂, a low-k film or any III–V compound but AlN. For Si–Si and Si–H bonds, ωB97M-V's barriers are 4 kJ/mol (5%) off on average against five etch rates of silicon, in baths with no oxidant. In our own tests, three new searches in place of the one, with an earlier and less thorough way of following them up, moved 102 barriers by 4 kJ/mol (6%) on average, 13 of them by over 10, and by at most 26. Converging and vibrating the structures again in a triple-zeta basis on every atom moved 21 smaller cases' barriers by 1.2 kJ/mol (1.4%) on average, and by at most 4. The forces leave out the grid's response. Adding it, on a finer grid, moved 34 structures' free energies by 0.3 kJ/mol on average (0.4% of a typical barrier), and by at most 3.", "separate_reactants": {"about": "The zero of every level is the cluster alone at 1 mol/L, and the etchant together with its waters at 1 mol/L, each in the continuum.", "cluster": {"centre": "Si2", "centre's_charge": 0.65, "centre's_neighbours": [{"atoms": "Si2–Si4", "group": "SiH₃, which leaves", "length_ang": 2.347, "bond_order": 0.97, "charge": 0.38}, {"atoms": "Si2–O1", "group": "OH", "length_ang": 1.676, "bond_order": 0.74, "charge": -0.9, "hydrogen_bonds_accepted": 0, "angle_from_the_leaving_atom": 105}, {"atoms": "Si2–Si3", "group": "SiH₃", "length_ang": 2.354, "bond_order": 0.95, "charge": 0.35, "angle_from_the_leaving_atom": 111}, {"atoms": "Si2–P5", "group": "PH₂", "length_ang": 2.27, "bond_order": 0.98, "charge": -0.15, "angle_from_the_leaving_atom": 108}], "highest_filled_eV": -9.195, "lowest_empty_eV": 0.845}, "etchant_with_its_waters": {"molecules": "F⁻ + 3 H₂O", "highest_filled_eV": -11.043, "imaginary_modes_counted_as_real_per_cm": ["44i"]}}, "mechanism": "associative: the centre takes a new group, and the bond breaks afterwards", "lowest_path_found": [{"point": "the reactants' complex", "molecules": "Si₃H₉PO + F⁻ + 3 H₂O", "free_energy_at_25_C_kJ_per_mol": {"ωB97M-V": 24.5, "PBE0-D3(BJ)": 20.6, "r²SCAN-D4": 18.0, "LC-ωPBE-D3(BJ)": 26.7, "CCSD(T)": 25.1, "ωB97M-V in C-PCM": 22.2}, "energy_without_thermal_terms_by_ωB97M-V_kJ_per_mol": -44.3, "centre": "Si2", "centre's_charge": 0.66, "centre's_neighbours": [{"atoms": "Si2–Si5", "group": "SiH₃, which leaves", "length_ang": 2.356, "bond_order": 0.94, "charge": 0.34}, {"atoms": "Si2–O1", "group": "OH", "length_ang": 1.66, "bond_order": 0.77, "charge": -0.92, "hydrogen_bonds_accepted": 1, "angle_from_the_leaving_atom": 112}, {"atoms": "Si2–Si3", "group": "SiH₃", "length_ang": 2.345, "bond_order": 0.96, "charge": 0.37, "angle_from_the_leaving_atom": 111}, {"atoms": "Si2–P4", "group": "PH₂", "length_ang": 2.282, "bond_order": 0.94, "charge": -0.15, "angle_from_the_leaving_atom": 106}]}, {"point": "saddle 1", "what": "Between the two ends of its descents, Si2–F6 forms.", "unstable_mode_per_cm": "90i", "that_mode_mostly_changes": ["Si2–F6"], "free_energy_at_25_C_kJ_per_mol": {"ωB97M-V": 39.1, "PBE0-D3(BJ)": 47.4, "r²SCAN-D4": 37.1, "LC-ωPBE-D3(BJ)": 51.2, "CCSD(T)": 47.6, "ωB97M-V in C-PCM": 35.0}, "energy_without_thermal_terms_by_ωB97M-V_kJ_per_mol": -36.6, "centre": "Si2", "centre's_charge": 0.77, "centre's_neighbours": [{"atoms": "Si2–Si5", "group": "SiH₃, which leaves", "length_ang": 2.347, "bond_order": 0.93, "charge": 0.34}, {"atoms": "Si2–O1", "group": "OH", "length_ang": 1.672, "bond_order": 0.74, "charge": -0.92, "hydrogen_bonds_accepted": 0, "angle_from_the_leaving_atom": 120}, {"atoms": "Si2–Si3", "group": "SiH₃", "length_ang": 2.344, "bond_order": 0.93, "charge": 0.33, "angle_from_the_leaving_atom": 116}, {"atoms": "Si2–P4", "group": "PH₂", "length_ang": 2.34, "bond_order": 0.82, "charge": -0.26, "angle_from_the_leaving_atom": 99}, {"atoms": "Si2–F6", "group": "F", "length_ang": 2.221, "bond_order": 0.18, "charge": -0.66, "hydrogen_bonds_accepted": 2, "angle_from_the_leaving_atom": 76}]}, {"point": "intermediate 1", "what": "an adduct", "molecules": "Si₃H₉POF⁻ + 3 H₂O", "free_energy_at_25_C_kJ_per_mol": {"ωB97M-V": 27.8, "PBE0-D3(BJ)": 34.5, "r²SCAN-D4": 28.5, "LC-ωPBE-D3(BJ)": 38.4, "CCSD(T)": 32.4, "ωB97M-V in C-PCM": 24.6}, "energy_without_thermal_terms_by_ωB97M-V_kJ_per_mol": -46.2, "centre": "Si2", "centre's_charge": 0.86, "centre's_neighbours": [{"atoms": "Si2–Si5", "group": "SiH₃, which leaves", "length_ang": 2.35, "bond_order": 0.92, "charge": 0.31}, {"atoms": "Si2–O1", "group": "OH", "length_ang": 1.712, "bond_order": 0.67, "charge": -0.87, "hydrogen_bonds_accepted": 1, "angle_from_the_leaving_atom": 120}, {"atoms": "Si2–Si3", "group": "SiH₃", "length_ang": 2.358, "bond_order": 0.92, "charge": 0.33, "angle_from_the_leaving_atom": 119}, {"atoms": "Si2–P4", "group": "PH₂", "length_ang": 2.416, "bond_order": 0.71, "charge": -0.33, "angle_from_the_leaving_atom": 94}, {"atoms": "Si2–F6", "group": "F", "length_ang": 1.847, "bond_order": 0.35, "charge": -0.65, "hydrogen_bonds_accepted": 1, "angle_from_the_leaving_atom": 92}]}, {"point": "saddle 2", "what": "Between the two ends of its descents, Si2–Si5 breaks.", "unstable_mode_per_cm": "69i", "that_mode_mostly_changes": ["Si2–Si5"], "free_energy_at_25_C_kJ_per_mol": {"ωB97M-V": 65.3, "PBE0-D3(BJ)": 73.5, "r²SCAN-D4": 69.9, "LC-ωPBE-D3(BJ)": 90.4, "CCSD(T)": 71.8, "ωB97M-V in C-PCM": 58.7}, "energy_without_thermal_terms_by_ωB97M-V_kJ_per_mol": 1.0, "centre": "Si2", "centre's_charge": 1.21, "centre's_neighbours": [{"atoms": "Si2–Si5", "group": "SiH₃, which leaves", "length_ang": 3.562, "bond_order": 0.1, "charge": -0.28}, {"atoms": "Si2–O1", "group": "OH", "length_ang": 1.66, "bond_order": 0.72, "charge": -0.89, "hydrogen_bonds_accepted": 1, "angle_from_the_leaving_atom": 68}, {"atoms": "Si2–Si3", "group": "SiH₃", "length_ang": 2.346, "bond_order": 0.92, "charge": 0.34, "angle_from_the_leaving_atom": 74}, {"atoms": "Si2–P4", "group": "PH₂", "length_ang": 2.264, "bond_order": 0.92, "charge": -0.17, "angle_from_the_leaving_atom": 87}, {"atoms": "Si2–F6", "group": "F", "length_ang": 1.649, "bond_order": 0.58, "charge": -0.58, "hydrogen_bonds_accepted": 1, "angle_from_the_leaving_atom": 167}]}, {"point": "intermediate 2", "what": "an intermediate with the bond broken and a new group on the centre", "molecules": "Si₂H₆POF + SiH₃⁻ + 3 H₂O", "free_energy_at_25_C_kJ_per_mol": {"ωB97M-V": 47.0, "PBE0-D3(BJ)": 54.3, "r²SCAN-D4": 45.7, "LC-ωPBE-D3(BJ)": 70.3, "CCSD(T)": 54.6, "ωB97M-V in C-PCM": 40.1}, "energy_without_thermal_terms_by_ωB97M-V_kJ_per_mol": -10.4, "centre": "Si2", "centre's_charge": 1.23, "centre's_neighbours": [{"atoms": "Si2–Si5", "group": "SiH₃, which leaves", "length_ang": 4.144, "bond_order": 0, "charge": -0.24}, {"atoms": "Si2–O1", "group": "OH", "length_ang": 1.638, "bond_order": 0.8, "charge": -0.9, "hydrogen_bonds_accepted": 1, "angle_from_the_leaving_atom": 45}, {"atoms": "Si2–Si3", "group": "SiH₃", "length_ang": 2.351, "bond_order": 0.92, "charge": 0.31, "angle_from_the_leaving_atom": 68}, {"atoms": "Si2–P4", "group": "PH₂", "length_ang": 2.255, "bond_order": 0.94, "charge": -0.17, "angle_from_the_leaving_atom": 137}, {"atoms": "Si2–F6", "group": "F", "length_ang": 1.641, "bond_order": 0.59, "charge": -0.6, "hydrogen_bonds_accepted": 0, "angle_from_the_leaving_atom": 115}]}, {"point": "saddle 3", "what": "Between the two ends of its descents, H10 moves from O1 to Si5.", "unstable_mode_per_cm": "891i", "that_mode_mostly_changes": ["O1–H10", "Si5–H10"], "free_energy_at_25_C_kJ_per_mol": {"ωB97M-V": 50.0, "PBE0-D3(BJ)": 54.8, "r²SCAN-D4": 43.3, "LC-ωPBE-D3(BJ)": 71.5, "CCSD(T)": 57.7, "ωB97M-V in C-PCM": 48.2}, "energy_without_thermal_terms_by_ωB97M-V_kJ_per_mol": -1.4, "centre": "Si2", "centre's_charge": 1.24, "centre's_neighbours": [{"atoms": "Si2–Si5", "group": "SiH₃, which leaves", "length_ang": 4.038, "bond_order": 0, "charge": -0.06}, {"atoms": "Si2–O1", "group": "OH", "length_ang": 1.619, "bond_order": 0.86, "charge": -0.96, "hydrogen_bonds_accepted": 1, "angle_from_the_leaving_atom": 44}, {"atoms": "Si2–Si3", "group": "SiH₃", "length_ang": 2.353, "bond_order": 0.91, "charge": 0.29, "angle_from_the_leaving_atom": 72}, {"atoms": "Si2–P4", "group": "PH₂", "length_ang": 2.262, "bond_order": 0.93, "charge": -0.17, "angle_from_the_leaving_atom": 144}, {"atoms": "Si2–F6", "group": "F", "length_ang": 1.647, "bond_order": 0.57, "charge": -0.6, "hydrogen_bonds_accepted": 0, "angle_from_the_leaving_atom": 108}], "other_changing_bonds": [{"atoms": "O1–H10", "length_ang": 1.17, "bond_order": 0.45}, {"atoms": "Si5–H10", "length_ang": 1.908, "bond_order": 0.46}]}, {"point": "the products' complex", "molecules": "Si₂H₅POF⁻ + SiH₄ + 3 H₂O", "free_energy_at_25_C_kJ_per_mol": {"ωB97M-V": -63.3, "PBE0-D3(BJ)": -42.3, "r²SCAN-D4": -60.4, "LC-ωPBE-D3(BJ)": -43.6, "CCSD(T)": -59.4, "ωB97M-V in C-PCM": -65.3}, "energy_without_thermal_terms_by_ωB97M-V_kJ_per_mol": -124.0, "centre": "Si2", "centre's_charge": 1.26, "centre's_neighbours": [{"atoms": "Si2–Si5", "group": "SiH₄, which leaves", "length_ang": 4.489, "bond_order": 0, "charge": 0.56}, {"atoms": "Si2–O1", "group": "O", "length_ang": 1.585, "bond_order": 1.0, "charge": -1.06, "hydrogen_bonds_accepted": 2}, {"atoms": "Si2–Si3", "group": "SiH₃", "length_ang": 2.358, "bond_order": 0.89, "charge": 0.27}, {"atoms": "Si2–P4", "group": "PH₂", "length_ang": 2.278, "bond_order": 0.87, "charge": -0.22}, {"atoms": "Si2–F6", "group": "F", "length_ang": 1.657, "bond_order": 0.56, "charge": -0.61, "hydrogen_bonds_accepted": 0}]}], "barrier": {"at_25_C_kJ_per_mol": {"ωB97M-V": 65.3, "PBE0-D3(BJ)": 73.5, "r²SCAN-D4": 69.9, "LC-ωPBE-D3(BJ)": 90.4, "CCSD(T)": 71.8, "ωB97M-V in C-PCM": 58.7}, "range_over_the_methods_kJ_per_mol": 31.7, "that_range_as_percent_of_ωB97M-V's_barrier": 49, "by_ωB97M-V_it_runs": "from the separate reactants to saddle 2", "its_parts_by_ωB97M-V_kJ_per_mol": {"energy_in_a_vacuum": -94.9, "the_continuum": 95.9, "zero_point_energy": 6.7, "thermal_enthalpy": -1.9, "minus_T_times_entropy": 59.5}, "the_same_rise_by_the_structures'_B3LYP-D4_kJ_per_mol": 88.9}, "rates": [{"celsius": 25, "barrier_by_ωB97M-V_kJ_per_mol": 65.3, "log10_of_the_rate_per_second_with_1_mol_per_L_of_etchant": {"ωB97M-V": 1.3, "PBE0-D3(BJ)": -0.1, "r²SCAN-D4": 0.5, "LC-ωPBE-D3(BJ)": -3.0, "CCSD(T)": 0.2, "ωB97M-V in C-PCM": 2.5}, "log10_of_the_dilute_rate_constant_from_the_separate_reactants_by_ωB97M-V_L_per_mol_s": 1.3}, {"celsius": 80, "barrier_by_ωB97M-V_kJ_per_mol": 76.0, "log10_of_the_rate_per_second_with_1_mol_per_L_of_etchant": {"ωB97M-V": 1.6, "PBE0-D3(BJ)": 0.4, "r²SCAN-D4": 0.9, "LC-ωPBE-D3(BJ)": -2.1, "CCSD(T)": 0.7, "ωB97M-V in C-PCM": 2.6}}], "another_path": {"mechanism": "associative: the centre takes a new group, and the bond breaks afterwards", "points": ["the reactants' complex", "saddle 1", "intermediate 1", {"point": "saddle 4", "what": "Between the two ends of its descents, Si2–Si5 breaks and H10 moves from O1 to Si5.", "unstable_mode_per_cm": "73i", "that_mode_mostly_changes": ["Si2–Si5", "Si5–H10"], "free_energy_at_25_C_kJ_per_mol": {"ωB97M-V": 65.9, "PBE0-D3(BJ)": 75.2, "r²SCAN-D4": 70.8, "LC-ωPBE-D3(BJ)": 91.4, "CCSD(T)": 72.5, "ωB97M-V in C-PCM": 57.6}, "energy_without_thermal_terms_by_ωB97M-V_kJ_per_mol": 2.2, "centre": "Si2", "centre's_charge": 1.2, "centre's_neighbours": [{"atoms": "Si2–Si5", "group": "SiH₃, which leaves", "length_ang": 3.533, "bond_order": 0.11, "charge": -0.28}, {"atoms": "Si2–O1", "group": "OH", "length_ang": 1.669, "bond_order": 0.69, "charge": -0.87, "hydrogen_bonds_accepted": 2, "angle_from_the_leaving_atom": 69}, {"atoms": "Si2–Si3", "group": "SiH₃", "length_ang": 2.344, "bond_order": 0.92, "charge": 0.33, "angle_from_the_leaving_atom": 74}, {"atoms": "Si2–P4", "group": "PH₂", "length_ang": 2.261, "bond_order": 0.93, "charge": -0.17, "angle_from_the_leaving_atom": 86}, {"atoms": "Si2–F6", "group": "F", "length_ang": 1.642, "bond_order": 0.59, "charge": -0.6, "hydrogen_bonds_accepted": 0, "angle_from_the_leaving_atom": 167}], "other_changing_bonds": [{"atoms": "Si5–H10", "length_ang": 2.411, "bond_order": 0.12}]}, "the products' complex"], "barrier_at_25_C_kJ_per_mol": {"ωB97M-V": 65.9, "PBE0-D3(BJ)": 75.2, "r²SCAN-D4": 70.8, "LC-ωPBE-D3(BJ)": 91.4, "CCSD(T)": 72.5, "ωB97M-V in C-PCM": 57.6}}, "net_reaction": {"about": "That bond's reaction with the neutral reagent, between separate molecules in the continuum with no explicit water, each at 1 mol/L but for water, which is pure. Against eight measured equilibria, ωB97M-V's net reactions are 28 kJ/mol (109%) too favourable for the four in which HF replaces a borate's OH, and 6 (47%) off on average for the rest. Against the NBS tables (Wagman et al., J. Phys. Chem. Ref. Data 11, Suppl. 2, 1982), ωB97M-V in SMD hydrates a lone HF 14 kJ/mol (43%) too weakly, and a water 4 kJ/mol (16%) too strongly, which by itself makes the side with HF too high.", "smiles": "F + O[Si]([SiH3])([SiH3])P >> O[Si](F)([SiH3])P + [SiH4]", "free_energy_at_25_C_kJ_per_mol": {"ωB97M-V": -142.2, "PBE0-D3(BJ)": -117.3, "r²SCAN-D4": -135.9, "LC-ωPBE-D3(BJ)": -125.3, "CCSD(T)": -134.9, "ωB97M-V in C-PCM": -143.5}, "energy_without_thermal_terms_by_ωB97M-V_kJ_per_mol": -134.9}, "starts_in_the_search": 8550, "series": ["Si(SiH₃)(OH)R–SiH₃, in which what changes is the group R on the centre", "Si(SiH₃)(PH₂)(OH)–SiH₃ with each etchant"], "structures_ang": {"the separate cluster": ["O -1.918 -0.019 -0.529", "Si -0.349 0.055 0.056", "Si 0.765 -1.997 -0.238", "Si 0.691 1.771 -1.161", "P -0.199 0.569 2.262", "H -2.526 -0.655 -0.119", "H 0.119 -3.067 0.571", "H 0.737 -2.408 -1.667", "H 2.183 -1.870 0.192", "H 0.612 1.499 -2.621", "H 0.041 3.081 -0.886", "H 2.121 1.854 -0.766", "H -1.158 1.617 2.219", "H -1.119 -0.430 2.685"], "the reactants' complex": ["O 1.024 0.783 -0.384", "Si -0.277 0.912 0.638", "Si 0.502 1.888 2.623", "P -1.894 2.203 -0.326", "Si -1.273 -1.183 1.049", "F 0.636 -0.566 -2.457", "O 2.798 -1.304 0.469", "O 1.363 -2.828 -1.415", "O -1.815 0.039 -3.156", "H 0.878 0.267 -1.252", "H 1.559 1.065 3.271", "H 1.064 3.238 2.345", "H -0.631 2.037 3.575", "H -2.795 2.097 0.768", "H -1.365 3.465 0.056", "H -0.301 -2.122 1.669", "H -1.779 -1.795 -0.209", "H -2.421 -1.017 1.981", "H 2.377 -1.945 -0.146", "H 2.313 -0.477 0.274", "H 1.071 -1.994 -1.881", "H 1.905 -3.304 -2.061", "H -2.052 0.746 -2.533", "H -0.886 -0.204 -2.900"], "saddle 1": ["O 0.292 -0.839 1.477", "Si -0.342 -1.154 -0.038", "Si 1.141 -1.330 -1.844", "P -0.714 -3.425 0.387", "Si -2.539 -0.512 -0.558", "F -0.183 1.040 -0.344", "O -1.102 2.631 1.527", "O 1.339 1.606 2.456", "O 2.183 2.145 -0.170", "H 0.614 0.064 1.693", "H 2.337 -2.130 -1.446", "H 0.465 -2.085 -2.939", "H 1.645 -0.059 -2.435", "H 0.608 -3.914 0.183", "H -1.160 -3.750 -0.924", "H -2.623 0.143 -1.892", "H -3.076 0.441 0.452", "H -3.485 -1.668 -0.594", "H -1.064 3.540 1.194", "H -0.829 2.061 0.760", "H 0.494 2.091 2.327", "H 1.844 1.831 1.645", "H 2.846 1.567 -0.575", "H 1.308 1.705 -0.341"], "intermediate 1": ["O -1.105 -0.378 1.189", "Si 0.559 -0.112 0.885", "Si 2.210 -0.800 2.422", "P 0.309 2.040 1.956", "Si 1.247 0.803 -1.168", "F 0.620 -1.832 0.215", "O -0.918 -2.457 -1.897", "O -2.808 1.264 -0.202", "O -2.353 -0.140 -2.610", "H -1.397 -1.266 0.931", "H 2.866 0.332 3.138", "H 3.298 -1.610 1.801", "H 1.586 -1.661 3.470", "H 1.582 2.566 1.598", "H -0.392 2.748 0.938", "H 1.492 -0.164 -2.280", "H 0.261 1.799 -1.672", "H 2.527 1.541 -0.958", "H -0.313 -2.262 -1.145", "H -0.332 -2.698 -2.631", "H -2.213 0.714 0.363", "H -2.380 2.134 -0.225", "H -1.839 -0.930 -2.331", "H -2.510 0.368 -1.784"], "saddle 2": ["O -1.061 0.316 -0.876", "Si 0.360 0.840 -0.196", "Si 0.307 3.052 0.584", "P 1.293 -0.689 1.188", "Si -2.357 0.995 2.103", "F 1.350 0.799 -1.515", "O 2.886 -1.550 -2.370", "O 1.053 -3.286 -1.178", "O -1.230 -2.124 -2.172", "H -1.746 0.419 -0.153", "H -0.842 3.795 0.006", "H 0.218 3.067 2.064", "H 1.563 3.753 0.190", "H 2.584 -0.093 1.139", "H 0.894 -0.044 2.386", "H -3.617 0.216 2.471", "H -1.569 0.715 3.375", "H -2.862 2.384 2.476", "H 2.485 -0.690 -2.167", "H 2.262 -2.199 -1.968", "H 1.102 -2.955 -0.265", "H 0.203 -2.915 -1.523", "H -2.048 -2.556 -1.883", "H -1.228 -1.251 -1.715"], "intermediate 2": ["O -0.785 -0.800 -0.670", "Si -0.385 0.373 -1.741", "Si 1.936 0.667 -1.974", "P -1.603 2.201 -1.230", "Si 1.732 -2.511 0.350", "F -0.932 -0.093 -3.217", "O -2.952 -0.532 0.990", "O -1.645 1.224 2.632", "O 1.000 0.590 2.011", "H 0.003 -1.355 -0.269", "H 2.612 -0.587 -2.396", "H 2.163 1.700 -3.021", "H 2.527 1.145 -0.701", "H -0.900 3.056 -2.123", "H -0.798 2.514 -0.102", "H 3.108 -1.972 0.709", "H 1.620 -3.576 1.431", "H 2.143 -3.407 -0.808", "H -2.207 -0.678 0.360", "H -3.642 -0.103 0.461", "H -1.848 0.979 3.547", "H -2.185 0.607 2.077", "H 0.981 -0.221 1.466", "H 0.055 0.779 2.218"], "saddle 3": ["O -1.877 -0.205 -0.540", "Si -1.045 0.272 -1.843", "Si 1.187 -0.474 -1.838", "P -1.302 2.502 -2.127", "Si -0.731 -2.669 0.906", "F -1.724 -0.375 -3.197", "O -2.011 1.626 1.568", "O 0.759 2.089 1.588", "O 1.870 -0.287 2.439", "H -1.467 -1.148 0.019", "H 1.901 0.099 -0.668", "H 1.293 -1.957 -1.783", "H 1.869 -0.004 -3.075", "H -0.363 2.591 -3.193", "H -0.362 2.839 -1.117", "H 0.689 -2.536 1.436", "H -0.562 -3.944 0.107", "H -1.404 -3.214 2.148", "H -1.050 1.826 1.624", "H -2.058 0.977 0.832", "H 0.991 2.199 0.653", "H 1.174 1.232 1.850", "H 1.426 -1.065 2.049", "H 2.795 -0.374 2.163"], "the products' complex": ["O -1.360 0.523 -0.636", "Si -1.331 -0.921 -1.288", "Si 0.749 -1.545 -2.208", "P -2.154 -2.495 0.139", "Si 2.081 -0.231 1.547", "F -2.377 -1.023 -2.568", "O -1.724 0.997 1.931", "O 0.127 3.107 1.631", "O 0.327 2.477 -1.108", "H -1.608 0.767 0.959", "H 1.722 -1.845 -1.123", "H 0.621 -2.775 -3.040", "H 1.341 -0.477 -3.062", "H -1.010 -2.473 0.982", "H -1.719 -3.616 -0.621", "H 2.307 0.567 2.778", "H 3.100 -1.308 1.473", "H 2.203 0.644 0.359", "H 0.730 -0.837 1.593", "H -1.321 0.257 2.409", "H -0.514 2.396 1.854", "H 0.264 2.984 0.665", "H -0.324 1.718 -0.986", "H -0.130 3.111 -1.680"], "saddle 4": ["O 0.095 0.248 0.393", "Si -0.577 -0.376 -1.002", "Si -1.007 -2.679 -0.903", "P 0.425 0.425 -2.864", "Si 2.530 -1.896 -0.281", "F -2.022 0.404 -0.987", "O -1.581 3.360 2.510", "O 0.385 3.014 0.619", "O -1.539 0.540 2.723", "H 0.953 -0.254 0.512", "H -2.360 -2.964 -1.460", "H -0.011 -3.424 -1.711", "H -0.973 -3.162 0.502", "H -0.689 0.132 -3.701", "H 1.121 -0.774 -3.161", "H 2.908 -2.258 -1.711", "H 3.917 -1.479 0.197", "H 2.530 -3.306 0.296", "H -1.186 3.816 3.268", "H -0.867 3.333 1.827", "H 0.328 2.038 0.505", "H 0.190 3.378 -0.258", "H -1.608 1.520 2.736", "H -0.963 0.363 1.952"]}, "run_times": ["search by a learned potential (OrbMol-v2) plus a model of solvation (24 atoms): 720 s on 32 vCPUs (AMD EPYC).", "convergence of saddles, with the descents to their ends, by B3LYP-D4 in C-PCM water, in PySCF, 4 runs (24 atoms): 476 to 1,111 s each on 8 vCPUs (AMD EPYC).", "relaxation of the lowest candidates by B3LYP-D4 in C-PCM water, in PySCF, 4 runs (24 atoms): 336 to 402 s each on 8 vCPUs (AMD EPYC, Intel Xeon).", "vibrations by B3LYP-D4 in C-PCM water, in PySCF, 9 runs (14 to 24 atoms): 127 to 697 s each on 16 vCPUs (AMD EPYC, Intel Xeon).", "def2-TZVPD single points in PySCF, in four functionals in SMD water, and in ωB97M-V also in C-PCM and a vacuum, 14 runs (2 to 24 atoms): 11 to 758 s each on 4 vCPUs (AMD EPYC, Intel Xeon).", "search by a learned potential (OrbMol-v2) plus a model of solvation, 3 runs (10 to 14 atoms): 19 to 170 s each on 16 vCPUs (AMD EPYC, Intel Xeon).", "relaxation of the lowest candidates by B3LYP-D4 in C-PCM water, in PySCF, 5 runs (2 to 14 atoms): 12 to 156 s each on 4 vCPUs (AMD EPYC, Intel Xeon).", "vibrations by B3LYP-D4 in C-PCM water, in PySCF, 4 runs (2 to 11 atoms): 7 to 178 s each on 4 vCPUs (AMD EPYC, Intel Xeon).", "search by a learned potential (OrbMol-v2) plus a model of solvation, 2 runs (2 to 5 atoms): 11 to 16 s each on 4 vCPUs (AMD EPYC)."]}